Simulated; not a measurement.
{"defect": "a vacancy of O", "passivant": "2 F", "place": "2.7 Å into the amorphous HfO₂ from interface 1, amorphous HfO₂ under amorphous SiO₂", "stack": "amorphous HfO₂ on amorphous SiO₂", "series": ["the passivants of one O vacancy (at O80, a vacancy of O) in a stack of amorphous HfO₂ on amorphous SiO₂, by the passivant", "2 F at the O vacancy of amorphous HfO₂ in a stack of amorphous HfO₂ on amorphous SiO₂, by its depth at interface 1, amorphous HfO₂ under amorphous SiO₂"], "model": "The clean cell has 225 atoms and is 11.0 × 11.0 Å in the plane. It repeats 12 Å of amorphous HfO₂ and 12 Å of amorphous SiO₂, with no vacuum. The periodic stack has 12 Å of amorphous HfO₂ and 12 Å of amorphous SiO₂, with two abrupt interfaces and no hydrogen. Both glasses were melted and quenched together, with walls to keep their cations from mixing, on the learned potential NEP89, and then annealed on the learned potential PET-MAD, while a restraint kept the layers from polarising along the normal. This one was chosen from 12 that r²SCAN relaxed, by their energies, gaps, built-in fields and odd coordinations. r²SCAN aged it by keeping whichever of 441 local disturbances lowered it, and relaxed its atoms and its period at a fixed area. It is one model of many possible local structures.", "method": "Plane-wave PAW DFT in our DFT code, with waves that fade out about a cutoff of 510 eV and end at 561, the one k-point (¼, ¼, ¼) and 0.01 eV of Gaussian smearing. The meta-GGA r²SCAN and the screened hybrid HSE06 each relaxed all the atoms, at a fixed lattice. The learned potential PET-MAD, which knows no charge, relaxed 64 starts of the bare defect and 58 with the passivant, and proposed their forms. Rough neutral single points, and then the relaxed states' orbitals, suggested which charges could be stable with the Fermi level between about -0.2 and 5.8 eV on HSE06's scale below. No charge past ±4 was tried, nor past ±2 in a cell that differs from the clean one only by an O atom or an added H. r²SCAN relaxed the likeliest forms, and any that were built by rule, with the charge +2, +1, 0 or −1 when bare and +2, +1, 0 or −1 with the passivant. In each charge that the bare defect or the passivated one held, it also relaxed any new form among the lowest two that another learned potential found from those forms and 32 or more distortions. For the bare and the passivated defect that search had two rounds, whose starts and forms are counted together, repeats included. The second had more and other distortions, and handed up to twice as many forms to r²SCAN. HSE06 relaxed the lowest of them, and further starts. Each charge's lowest state was then solved again with a free spin and a search for lower electronic states. A charge counts only if it stays at the defect, and its periodic images are removed by this study's own solution of Komsa and Pasquarello's model for layered dielectrics. The single points are only of the charges that HSE06 holds. So small a cell can't show a shallow level. A layer's band edges are calculated apart, in the same functional on a k-mesh, and lined up by the potential at its inner atoms. They are the bulk material's, and lack a thin layer's confinement, though a monolayer's are those of the lone sheet. A crystal's have r²SCAN's shift from spin–orbit coupling, which nothing else has, and a glass's lie in the tails of its bands. No energy has vibrations or temperature.", "known_errors": "Against 10 measured activation energies of H₂'s reaction with dangling bonds and of the H's loss, with zero-point terms, HSE06 was 0.35 eV off on average (16% of their size). That missed our marks, but beat predicting no change between like cases. The others' mean misses were: HISS 0.36 eV (17%), r²SCAN 0.39 eV (18%). At the Si and Ge of a channel, its barriers counted from H₂ in the gas were on average 0.33 eV too low (21%), and its energies to free an H atom 0.48 eV too high (18%). Some of the measured barriers count from H₂ dissolved in the oxide, which could move that first error by 0.1 eV (6%) either way. Those are all in Si, SiGe, SiC or SiO₂, and no other material's, passivant's or step's energy was checked. r²SCAN's anharmonic X–H stretches were on average 2.6% from 12 measured ones, some of them on free surfaces. That failed our check, as it did no better between like cases than predicting no change. Against 10 measured levels of dangling bonds at Si and SiC under SiO₂, HSE06 was 0.58 eV off on average (28% of the gap). That failed our check, as it did no better between like cases than predicting no change. On Si its +1/0 levels were on average 0.31 eV too low (28%), and its 0/−1 levels 0.13 eV too high (12%). On SiC those of a C adatom over a second-layer C, which may not be the measured centre, were 2.01 eV too high (62%). Against 46 measured levels of main-group defects in bulk crystals, placed in the middle of such stacks' channels, HSE06 gave a value for 43, and was 0.13 eV off on average (7% of the gap). That missed our marks, but beat predicting no change between like cases. Against 24 measured levels of transition metals placed likewise, HSE06 was 0.18 eV off on average (13% of the gap). That passed our check. Against 9 measured levels in insulators, which are less surely assigned, HSE06 gave a value for 7, and was 0.54 eV off on average (8% of the insulator's calculated gap), mostly too low. That missed our marks, but beat predicting no change between like cases. Against 36 measured valence offsets at insulators, HSE06 was 0.73 eV off on average (36% of their size), mostly too low. That missed our marks, but beat predicting no change between like cases. HSE06's isotropic hyperfine couplings were a median of 22% from 9 measured ones. That missed our marks, but beat predicting no change between like cases. This stack's HSE06 barrier for holes from amorphous HfO₂ into amorphous SiO₂, as a mean over its interfaces, is 0.37 eV (36%) under the median of 2 laboratories' measurements. A 4×4 k-mesh moved r²SCAN's formation energies of seven defects by up to 0.03 eV (about 1%) in a stack on Si that is 12 Å wide, and a Si vacancy's by 0.18 eV (about 5%) in one of 11 Å. The search for forms had one round unless the method says two, and it can miss a lower one, above all in a glass. After one round, a harder search put some charge over 0.1 eV lower in r²SCAN in 18 of 70 random defects, by 0.55 eV on average (19% of those formation energies) and up to 1.3. After two, a third round did so in 8 of 50 others, by 0.47 eV on average (23% of those formation energies) and up to 1.0. A state with fewer than two unpaired electrons had our DFT code's light search for lower electronic states, and its standard one lowered none of 180 such states. In 139 defects, VASP's r²SCAN levels on the same structures differed by 0.02 eV on average (0.8% of the first layer's HSE06 gap). In 73 cases drawn at random, a wider search from another seed found a passivated form over 0.1 eV lower in r²SCAN for 21, by up to 3.44 eV (74% of its binding energy). In 69 cases, VASP's r²SCAN binding energy on the same structures differed by 0.03 eV on average (0.5%).", "notes": ["The lone interstitial: In HSE06's charge −1 it brings the new bonds Hf6–O79, Hf8–F226, Hf9–O100, Hf9–F226, Hf14–O50, Hf17–O163, Hf20–O80 and Hf39–O105. Charge +1 is lower in part of the gap, with holes in a new bond between two of the stack's anions beside the F. At the valence edge only the ion is used, since such a glass can trap holes in that way by itself.", "Bare: In HSE06's charge +2 the stack has rebonded well beyond the defect, and an atom over 5 Å away has moved by over 1 Å. Its energy and levels include that rearrangement.", "Bare: No vacancy was annealed. An ionic glass can close up around an ionised one, so charge +2 may reach lower forms, which would raise its levels. In two bulk cells of amorphous IGZO, anneals gained 0.5 to 0.9 eV, though much of that may have been the glass's own ageing.", "Bare: A level within about 1 eV of an edge of amorphous HfO₂ may be that of a carrier which the glass traps by itself, beside the defect.", "With the passivant: In HSE06 these atoms have left their sites in the clean stack, by up to 3.4 Å: in charge 0, O210 and O215. The energies and levels of such a charge include that rearrangement.", "With the passivant: A level within about 1 eV of an edge of amorphous HfO₂ may be that of a carrier which the glass traps by itself, beside the defect.", "With the passivant: At a level outside the gap of amorphous HfO₂, one of the two charges would in time give its carrier to those bands. It stays at the defect here, since this thin cell's gap is wider or its own atoms hold it.", "Bare: In HSE06's charge +2 and +1 the atoms that have moved or rebonded reach nearly or right across the cell, so that form may need its own periodic images. "], "conventions": "Edges, levels and orbitals count from each functional's own valence edge of amorphous HfO₂, where that layer comes nearest to the bare defect, though a lone interstitial inside that layer counts from the edge at its own place. A built-in field makes that edge vary with depth, which moves any energy that changes the charge. A binding energy is what it takes to remove the passivant, and a reaction energy is negative where passivation gives energy off. An energy at an edge or at mid-gap has the Fermi level there in amorphous HfO₂, and each defect in its lowest held charge. Atoms keep their numbers in the clean stack, added ones follow those, and z runs across the layers. Each near atom is at its periodic image nearest the defect, so a bond may cross the cell's edge. An IAO charge is an atom's charge in our DFT code's intrinsic atomic orbitals.", "band_edges_eV": {"HSE06": {"amorphous HfO₂": {"valence": 0.0, "conduction": 5.55}, "amorphous SiO₂": {"valence": -0.79, "conduction": 6.68}}, "HISS": {"amorphous HfO₂": {"valence": 0.0, "conduction": 6.36}, "amorphous SiO₂": {"valence": -0.89, "conduction": 7.65}}, "TASK": {"amorphous HfO₂": {"valence": 0.0, "conduction": 5.32}, "amorphous SiO₂": {"valence": -0.8, "conduction": 7.69}}, "r²SCAN": {"amorphous HfO₂": {"valence": 0.0, "conduction": 4.44}, "amorphous SiO₂": {"valence": -0.71, "conduction": 5.66}}}, "binding_energy_eV": {"against 2 free F atoms": {"with both in charge 0": {"HSE06": 12.0, "HISS": 12.43, "r²SCAN": 12.72}, "at mid-gap": {"HSE06": 9.1, "HISS": 9.06, "r²SCAN": 10.27}, "at the conduction edge": {"HSE06": 12.0, "HISS": 12.43, "r²SCAN": 12.72}}, "against 2 separate atoms of interstitial F, as found at one place 4.7 Å into the amorphous HfO₂": {"at the conduction edge, with that as the fluoride ion": {"HSE06": -0.83, "r²SCAN": -0.03}}}, "reaction_energy_at_mid-gap_eV": {"exchanging atoms with F₂ molecules": {"HSE06": -7.55, "HISS": -7.76, "r²SCAN": -8.56}, "from 2 HF, giving off H₂": {"r²SCAN": -2.93}}, "effect on the gap of amorphous HfO₂": {"bare, it has a deep level in the gap; with the passivant, it is neutral across the gap, apart from carriers that the stack's own atoms trap beside it": ["HSE06", "HISS", "TASK", "r²SCAN"]}, "lowest_held_charges_as_the_Fermi_level_rises_through_that_gap": {"bare": {"HSE06": ["+2", "+1", "0"], "HISS": ["+2", "+1", "0"], "TASK": ["+2", "+1", "0"], "r²SCAN": ["+2", "+1", "0"]}, "passivated": {"HSE06": ["+2 (with carriers in a trap beside the site)", "0"], "HISS": ["+2 (with carriers in a trap beside the site)", "0"], "TASK": ["+2 (with carriers in a trap beside the site)", "0"], "r²SCAN": ["+2 (with carriers in a trap beside the site)", "0"]}}, "charge_transition_levels_eV": {"bare": {"+2/+1": {"HSE06": 4.07, "HISS": 4.66, "TASK": 3.67, "r²SCAN": 3.29}, "+1/0": {"HSE06": 4.37, "HISS": 5.06, "TASK": 3.73, "r²SCAN": 3.61}}, "passivated": {"+2/+1, which are never the lowest together in HSE06, with carriers in a trap beside the site": {"HSE06": 2.42, "HISS": 2.93, "TASK": 1.66, "r²SCAN": 1.38}, "+1/0, which are never the lowest together in HSE06, with carriers in a trap beside the site": {"HSE06": -0.18, "HISS": 0.27, "TASK": -1.22, "r²SCAN": -0.83}}}, "agreement_of_the_functionals": {"spread_of_the_binding_energy_at_mid-gap": "1.21 eV, or 13% of HSE06's binding energy", "all_give_the_reaction_with_the_elements_one_sign": true}, "bare_at_mid-gap_in_HSE06": [{"charge": "+2", "net_spin_moment_mu_B": 0, "atoms": [{"atom": "Hf3", "bonds_angstrom": {"O78": 1.948, "O79": 2.04, "O120": 2.052, "O109": 2.082, "O114": 2.196, "O97": 2.702}, "iao_charge": 1.53, "iao_charge_in_the_clean_stack": 1.56}, {"atom": "Hf24", "bonds_angstrom": {"O72": 1.903, "O195": 2.002, "O222": 2.009, "O162": 2.097, "O191": 2.144}, "iao_charge": 1.62, "iao_charge_in_the_clean_stack": 1.61}, {"atom": "Hf6", "bonds_angstrom": {"O107": 2.008, "O171": 2.011, "O119": 2.055, "O98": 2.121, "O79": 2.158, "O191": 2.319}, "iao_charge": 1.58, "iao_charge_in_the_clean_stack": 1.6}, {"atom": "Hf1", "bonds_angstrom": {"O210": 1.917, "O224": 2.027, "O215": 2.038, "O47": 2.053, "O161": 2.28, "O77": 2.319}, "iao_charge": 1.57, "iao_charge_in_the_clean_stack": 1.58}, {"atom": "O43", "bonds_angstrom": {"Hf19": 2.079, "Hf14": 2.103, "Hf35": 2.147}, "bond_angles_degrees": [92.4, 96.5, 151.7], "iao_charge": -0.79, "iao_charge_in_the_clean_stack": -0.81}, {"atom": "O79", "bonds_angstrom": {"Hf3": 2.04, "Hf35": 2.135, "Hf6": 2.158}, "bond_angles_degrees": [95.1, 115.8, 124.6], "iao_charge": -0.77, "iao_charge_in_the_clean_stack": -0.74}, {"atom": "O77", "bonds_angstrom": {"Hf23": 1.974, "Hf33": 2.078, "Hf1": 2.319}, "bond_angles_degrees": [87.4, 95.1, 168.2], "iao_charge": -0.75, "iao_charge_in_the_clean_stack": -0.76}, {"atom": "Hf10", "bonds_angstrom": {"O215": 1.926, "O179": 1.93, "O177": 1.974, "O91": 2.003, "O220": 2.45}, "iao_charge": 1.57, "iao_charge_in_the_clean_stack": 1.6}], "distances_across_the_defect_angstrom": {"Hf3–Hf6": 3.72, "Hf24–Hf6": 3.85, "Hf3–Hf24": 4.4}, "new_bonds_angstrom": {"Hf1–O77": 2.32, "Hf1–O161": 2.28, "Hf3–O97": 2.7, "Hf6–O79": 2.16, "Hf22–O216": 2.67, "Hf23–O58": 2.49}, "broken_bonds_angstrom": {"Hf1–O43": 3.25, "Hf1–O79": 3.95, "Hf6–O77": 3.47, "Hf10–O195": 3.07, "Hf31–O89": 2.85}, "largest_move_of_a_host_atom_angstrom": {"within 5 Å": 0.94, "beyond": 1.08}, "localised_orbitals": [{"eV": 5.14, "spin": "both", "filling": 0.0, "share_on_the_near_atoms": 0.52, "largest_shares": {"Hf3": 0.19, "Hf2": 0.05, "Hf6": 0.04, "Hf24": 0.04}}], "included_correction_for_periodic_images_eV": 0.08}], "passivated_in_HSE06": [{"charge": "+2", "net_spin_moment_mu_B": 0, "atoms": [{"atom": "F226", "bonds_angstrom": {"Hf3": 2.107, "Hf24": 2.253, "Hf6": 2.397}, "bond_angles_degrees": [102.3, 118.4, 137.6], "iao_charge": -0.49}, {"atom": "F227", "bonds_angstrom": {"Hf3": 2.084, "Hf25": 2.282}, "bond_angles_degrees": [95.0], "iao_charge": -0.49}, {"atom": "Hf3", "bonds_angstrom": {"O79": 2.005, "O120": 2.072, "F227": 2.084, "F226": 2.107, "O78": 2.176, "O109": 2.226, "O114": 2.254}, "iao_charge": 1.61, "iao_charge_in_the_clean_stack": 1.56}, {"atom": "Hf24", "bonds_angstrom": {"O72": 1.909, "O222": 2.009, "O162": 2.071, "O191": 2.111, "O195": 2.22, "F226": 2.253}, "iao_charge": 1.65, "iao_charge_in_the_clean_stack": 1.61}, {"atom": "Hf6", "bonds_angstrom": {"O107": 2.02, "O119": 2.053, "O98": 2.129, "O171": 2.142, "O77": 2.15, "O191": 2.315, "F226": 2.397}, "iao_charge": 1.62, "iao_charge_in_the_clean_stack": 1.6}, {"atom": "Hf10", "bonds_angstrom": {"O179": 1.906, "O215": 2.044, "O91": 2.049, "O177": 2.052, "O195": 2.265}, "iao_charge": 1.61, "iao_charge_in_the_clean_stack": 1.6}, {"atom": "O220", "bonds_angstrom": {"Hf17": 2.022, "Hf25": 2.099, "Hf8": 2.148}, "bond_angles_degrees": [102.7, 120.3, 120.7], "iao_charge": -0.78, "iao_charge_in_the_clean_stack": -0.79}], "distances_across_the_defect_angstrom": {"Hf24–Hf6": 3.62, "Hf3–Hf6": 3.87, "Hf3–Hf24": 4.07}, "new_bonds_angstrom": {"Hf3–F226": 2.11, "Hf3–F227": 2.08, "Hf6–F226": 2.4, "Hf24–F226": 2.25, "Hf25–F227": 2.28, "O78–O97": 1.42}, "broken_bonds_angstrom": {"Hf10–O220": 2.94}, "largest_move_of_a_host_atom_angstrom": {"within 5 Å": 1.09, "beyond": 0.36}, "localised_orbitals": [{"eV": 5.27, "spin": "both", "filling": 0.0, "share_on_the_near_atoms": 0.59, "largest_shares": {"Hf3": 0.2, "Hf25": 0.13, "O78": 0.04, "O114": 0.04}}], "included_correction_for_periodic_images_eV": 0.02}, {"charge": "+1", "net_spin_moment_mu_B": 1, "atoms": [{"atom": "F226", "bonds_angstrom": {"Hf3": 2.209, "Hf24": 2.235, "Hf6": 2.358}, "bond_angles_degrees": [102.0, 117.4, 138.4], "iao_charge": -0.51}, {"atom": "F227", "bonds_angstrom": {"Hf2": 2.251, "Hf7": 2.283, "Hf35": 2.286, "Hf3": 2.334}, "bond_angles_degrees": [84.6, 92.8, 93.0, 93.6, 100.9, 165.4], "iao_charge": -0.47}, {"atom": "Hf3", "bonds_angstrom": {"O78": 1.979, "O79": 2.03, "O120": 2.089, "O109": 2.188, "F226": 2.209, "O114": 2.282, "F227": 2.334}, "iao_charge": 1.59, "iao_charge_in_the_clean_stack": 1.56}, {"atom": "Hf24", "bonds_angstrom": {"O72": 1.917, "O222": 1.998, "O162": 2.085, "O191": 2.105, "O195": 2.214, "F226": 2.235}, "iao_charge": 1.65, "iao_charge_in_the_clean_stack": 1.61}, {"atom": "Hf6", "bonds_angstrom": {"O107": 2.019, "O119": 2.06, "O98": 2.128, "O171": 2.138, "O77": 2.151, "O191": 2.308, "F226": 2.358}, "iao_charge": 1.61, "iao_charge_in_the_clean_stack": 1.6}, {"atom": "O97", "bonds_angstrom": {"Hf29": 2.183, "Hf2": 2.245, "Hf30": 2.275}, "bond_angles_degrees": [98.0, 101.0, 143.7], "iao_charge": -0.47, "iao_charge_in_the_clean_stack": -0.75}, {"atom": "Hf35", "bonds_angstrom": {"O108": 1.996, "O171": 2.001, "O79": 2.085, "O224": 2.092, "O160": 2.106, "F227": 2.286, "O120": 2.734}, "iao_charge": 1.5, "iao_charge_in_the_clean_stack": 1.5}, {"atom": "O43", "bonds_angstrom": {"Hf19": 2.055, "Hf14": 2.102, "Hf1": 2.172}, "bond_angles_degrees": [98.5, 102.7, 153.0], "iao_charge": -0.78, "iao_charge_in_the_clean_stack": -0.81}], "distances_across_the_defect_angstrom": {"Hf24–Hf6": 3.57, "Hf3–Hf6": 3.9, "Hf3–Hf24": 4.15}, "new_bonds_angstrom": {"Hf2–F227": 2.25, "Hf3–F226": 2.21, "Hf3–F227": 2.33, "Hf6–F226": 2.36, "Hf7–F227": 2.28, "Hf24–F226": 2.24, "Hf35–O120": 2.73, "Hf35–F227": 2.29}, "broken_bonds_angstrom": {"Hf35–O43": 2.94}, "largest_move_of_a_host_atom_angstrom": {"within 5 Å": 0.5, "beyond": 0.2}, "hirshfeld_spins": {"O97": 0.71, "O105": 0.12}, "hyperfine_couplings_MHz": [{"atom": "O97", "isotope": "O-17", "isotropic": -57.9, "principal_values": [-301.9, 63.6, 64.5]}, {"atom": "O105", "isotope": "O-17", "isotropic": -28.9, "principal_values": [-70.4, -8.4, -7.8]}, {"atom": "O78", "isotope": "O-17", "isotropic": -31.9, "principal_values": [-66.6, -14.7, -14.5]}, {"atom": "O101", "isotope": "O-17", "isotropic": -3.0, "principal_values": [-11.4, 1.1, 1.2]}], "localised_orbitals": [{"eV": 2.06, "spin": "down", "filling": 0.0, "share_on_the_near_atoms": 0.76, "largest_shares": {"O97": 0.64, "O105": 0.11}}], "included_correction_for_periodic_images_eV": 0.02}, {"charge": "0", "net_spin_moment_mu_B": 0, "atoms": [{"atom": "F226", "bonds_angstrom": {"Hf24": 2.197, "Hf3": 2.249, "Hf6": 2.253}, "bond_angles_degrees": [104.0, 118.6, 135.2], "iao_charge": -0.49}, {"atom": "F227", "bonds_angstrom": {"Hf1": 2.131, "Hf36": 2.144}, "bond_angles_degrees": [109.2], "iao_charge": -0.5}, {"atom": "Hf3", "bonds_angstrom": {"O78": 1.961, "O79": 2.014, "O120": 2.05, "O109": 2.173, "O114": 2.197, "F226": 2.249}, "iao_charge": 1.55, "iao_charge_in_the_clean_stack": 1.56}, {"atom": "Hf24", "bonds_angstrom": {"O72": 1.91, "O162": 1.975, "O222": 2.008, "O191": 2.076, "F226": 2.197}, "iao_charge": 1.66, "iao_charge_in_the_clean_stack": 1.61}, {"atom": "Hf6", "bonds_angstrom": {"O77": 2.018, "O107": 2.087, "O171": 2.095, "O119": 2.098, "O98": 2.113, "F226": 2.253, "O191": 2.398}, "iao_charge": 1.59, "iao_charge_in_the_clean_stack": 1.6}, {"atom": "O195", "bonds_angstrom": {"Hf10": 2.085, "Hf20": 2.16, "Hf33": 2.169}, "bond_angles_degrees": [103.9, 109.6, 116.1], "iao_charge": -0.82, "iao_charge_in_the_clean_stack": -0.82}, {"atom": "Hf33", "bonds_angstrom": {"O107": 2.063, "O210": 2.077, "O189": 2.111, "O77": 2.149, "O195": 2.169, "O219": 2.169, "O106": 2.282}, "iao_charge": 1.56, "iao_charge_in_the_clean_stack": 1.56}, {"atom": "O215", "bonds_angstrom": {"Hf10": 2.094, "Hf1": 2.099, "Hf36": 2.119}, "bond_angles_degrees": [101.5, 111.4, 146.5], "iao_charge": -0.79, "iao_charge_in_the_clean_stack": -0.8}], "distances_across_the_defect_angstrom": {"Hf24–Hf6": 3.51, "Hf3–Hf6": 3.87, "Hf3–Hf24": 4.11}, "new_bonds_angstrom": {"Hf1–F227": 2.13, "Hf3–F226": 2.25, "Hf6–F226": 2.25, "Hf23–O210": 2.03, "Hf24–F226": 2.2, "Hf33–O210": 2.08, "Hf36–O215": 2.12, "Hf36–F227": 2.14}, "broken_bonds_angstrom": {"Hf24–O195": 2.89, "Hf33–O215": 3.75, "Hf36–O210": 4.64}, "largest_move_of_a_host_atom_angstrom": {"within 5 Å": 3.36, "beyond": 0.27}, "included_correction_for_periodic_images_eV": 0.0, "near_atoms_angstrom": {"F226": [0.92, 0.32, -0.56], "O79": [-1.39, -0.48, -1.42], "F227": [-1.86, -0.56, 1.15], "O191": [1.27, -1.43, 1.21], "Hf3": [-0.66, 1.36, -1.77], "Hf24": [1.75, 0.57, 1.46], "O162": [-0.01, 0.88, 2.31], "Hf6": [1.53, -1.76, -1.15], "O114": [-1.01, 2.42, 0.12], "O222": [1.67, 2.46, 0.8], "Hf36": [-2.22, 1.5, 1.62], "O107": [2.4, -0.44, -2.5], "Hf1": [-3.27, -1.2, -0.31], "O109": [1.06, 2.63, -2.16], "O120": [0.03, 0.58, -3.53], "O77": [3.33, -1.35, -0.32], "O43": [-1.89, -3.07, -0.53], "O171": [0.39, -2.38, -2.79], "O98": [0.78, -3.6, -0.42], "Si154": [-0.7, 0.32, 3.72], "O78": [-2.45, 2.1, -2.11], "O215": [-3.76, 0.71, 0.41], "O206": [-0.59, -1.25, 3.83], "O44": [-2.22, 0.78, 3.5], "O195": [4.01, 1.3, -0.16], "O72": [3.02, 0.62, 2.88], "Hf20": [2.89, 3.0, -0.89], "Hf33": [4.31, -0.11, -1.78], "O119": [2.68, -3.23, -2.12], "O106": [3.52, 1.88, -2.56], "O47": [-4.07, -2.67, 0.89], "O210": [-5.3, -1.14, -0.63], "O219": [-4.93, 0.78, -2.68], "Hf10": [-5.26, 2.15, 0.64], "O189": [4.89, -1.33, -3.4]}}], "higher_forms_with_the_passivant": {"charge +2": {"HSE06": [{"eV_higher": 0.06, "net_spin_moment_mu_B": 0, "new_bonds_angstrom": {"Hf1–F227": 2.34, "Hf3–F226": 2.08, "Hf3–F227": 2.08, "Hf6–O79": 2.24, "Hf6–F226": 2.54, "Hf24–F226": 2.17, "O44–Si136": 2.01, "O78–O97": 1.44}, "broken_bonds_angstrom": {"Hf1–O79": 3.08, "Hf11–O69": 2.86}}], "r²SCAN": [{"eV_higher": 0.06, "net_spin_moment_mu_B": 0, "new_bonds_angstrom": {"Hf1–F227": 2.36, "Hf3–F226": 2.08, "Hf3–F227": 2.09, "Hf6–O79": 2.26, "Hf6–F226": 2.52, "Hf24–F226": 2.17, "O44–Si136": 2.02, "O78–O97": 1.47}, "broken_bonds_angstrom": {"Hf1–O79": 3.04}}, {"eV_higher": 1.16, "net_spin_moment_mu_B": 0, "new_bonds_angstrom": {"Hf2–F227": 2.3, "Hf3–F226": 2.13, "Hf3–F227": 2.26, "Hf6–F226": 2.39, "Hf7–F227": 2.36, "Hf14–O171": 2.54, "Hf24–F226": 2.27, "Hf35–O120": 2.73, "Hf35–F227": 2.28, "O44–Si136": 1.91, "O78–O97": 1.47}, "broken_bonds_angstrom": {"Hf9–O204": 2.9}}]}, "charge 0": {"r²SCAN": [{"eV_higher": 0.33, "net_spin_moment_mu_B": 0, "new_bonds_angstrom": {"Hf1–F227": 2.12, "Hf3–F226": 2.2, "Hf6–F226": 2.31, "Hf10–O210": 2.11, "Hf24–F226": 2.25, "Hf36–F227": 2.2}, "broken_bonds_angstrom": {"Hf10–O220": 2.94}}, {"eV_higher": 0.37, "net_spin_moment_mu_B": 0, "new_bonds_angstrom": {"Hf1–F227": 2.08, "Hf3–F226": 2.19, "Hf6–F226": 2.31, "Hf10–O210": 2.11, "Hf24–F226": 2.25, "Hf36–F227": 2.32}}, {"eV_higher": 0.51, "net_spin_moment_mu_B": 0, "new_bonds_angstrom": {"Hf3–F226": 2.17, "Hf6–F226": 2.34, "Hf14–O50": 2.29, "Hf24–F226": 2.25, "Hf24–F227": 2.11, "Hf40–F227": 2.12}, "broken_bonds_angstrom": {"Hf11–O69": 2.95, "Hf20–O50": 3.09}}, {"eV_higher": 0.54, "net_spin_moment_mu_B": 0, "new_bonds_angstrom": {"Hf3–F226": 2.16, "Hf6–F226": 2.31, "Hf24–F226": 2.29, "Hf24–F227": 2.14, "Hf40–F227": 2.1}, "broken_bonds_angstrom": {"Hf24–O195": 2.89}}, {"eV_higher": 0.58, "net_spin_moment_mu_B": 0, "new_bonds_angstrom": {"Hf3–O210": 2.28, "Hf3–F226": 2.18, "Hf3–F227": 2.21, "Hf6–F226": 2.71, "Hf6–F227": 2.14, "Hf7–O79": 2.47, "Hf9–O224": 2.74, "Hf24–F226": 2.16, "Hf35–F227": 2.27}}, {"eV_higher": 1.08, "net_spin_moment_mu_B": 0, "new_bonds_angstrom": {"Hf2–F227": 2.24, "Hf3–O97": 2.8, "Hf3–F226": 2.26, "Hf3–F227": 2.23, "Hf6–F226": 2.36, "Hf7–F227": 2.32, "Hf24–F226": 2.22, "Hf35–O120": 2.73, "Hf35–F227": 2.31}, "broken_bonds_angstrom": {"Hf35–O43": 2.97}}]}}, "charges_tried_and_not_held_with_the_passivant": {"r²SCAN": {"−1": "an electron lay in the stack's own empty states, wholly or in part"}}, "run_times": ["r²SCAN relaxation in our DFT code, 41 runs (224 to 226 atoms): 95 to 2,212 s each on 16 vCPUs (AMD EPYC, AMD EPYC 9755, Intel Xeon, Intel Xeon 6975P-C, Intel Xeon Platinum 8488C).", "search of the defect's forms with the learned potential PET-MAD, 6 runs (224 to 226 atoms): 235 to 421 s each on 16 vCPUs (AMD EPYC).", "r²SCAN single point with a search for lower states in our DFT code, 7 runs (224 to 226 atoms): 203 to 533 s each on 16 vCPUs (AMD EPYC, Intel Xeon).", "r²SCAN rough single points on the proposed forms in our DFT code, 14 runs (224 to 226 atoms): 44 to 424 s each on 16 vCPUs (AMD EPYC, AMD EPYC 9755, Intel Xeon, Intel Xeon 6975P-C).", "relaxations with a learned potential, and not DFT, 18 runs (224 to 226 atoms): 4 to 19 s each on one shared H100.", "HSE06 relaxation in our DFT code, 3 runs (225 to 226 atoms): 633 to 1,436 s each on 16 vCPUs (AMD EPYC, Intel Xeon).", "HSE06 single point with a search for lower states in our DFT code, 4 runs (224 to 225 atoms): 45 to 57 s each on one H200.", "HSE06 relaxation in our DFT code, 5 runs (224 atoms): 17 to 53 s each on one H200.", "HISS single point with a search for lower states in our DFT code, 4 runs (224 to 225 atoms): 59 to 75 s each on one H200.", "TASK single point with a search for lower states in our DFT code, 4 runs (224 to 225 atoms): 191 to 568 s each on 16 vCPUs (AMD EPYC).", "r²SCAN relaxation in our DFT code, 32 runs (225 to 226 atoms): 12 to 34 s each on one H100.", "r²SCAN single point with a search for lower states in our DFT code, 3 runs (226 atoms): 15 s each on one H100.", "HSE06 relaxation in our DFT code, 4 runs (226 atoms): 22 to 37 s each on one H100.", "HSE06 single point with a search for lower states in our DFT code, 6 runs (226 atoms): 48 to 54 s each on one H100.", "HISS single point with a search for lower states in our DFT code, 3 runs (226 atoms): 64 to 70 s each on one H100.", "TASK single point with a search for lower states in our DFT code, 3 runs (226 atoms): 15 to 16 s each on one H100.", "HSE06 relaxation in our DFT code, 4 runs (226 atoms): 1,281 to 3,483 s each on 32 vCPUs (AMD EPYC, AMD EPYC 9755, Intel Xeon)."]}